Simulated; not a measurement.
{"formula": "La3Mn2Sb3O14", "space_group": "R-3m", "property": "orbital make-up of the electronic states", "method": {"name": "r²SCAN+U (U = 1.7 eV on Mn), with Löwdin's projections of the states", "program": "our DFT code", "known_error": "In our tests on eleven compounds of Cr to Ni, VASP's U, which acts on other orbitals than our DFT code's, gave the d states 1 to 9 points more of the valence edge, in one made the lowest empty state another band's, and moved the d states' centre up by up to 0.4 eV and the anion's p down by up to 0.6 in the five where those were compared, while another choice of orbitals often changes a share by 10 to 60% of itself."}, "notes": ["Our DFT code projects the states on free atoms' orbitals, made orthogonal by Löwdin's method, and our own script averages over energy, so counts and shares are approximate.", "A shell's centre is the mean energy of the middle 80% of its filled states, over all its element's atoms, and its marks are the means around their 10% and 90% points. Its count includes its share of the bonds, so a formally empty shell has one too.", "What a shell has below the lowest energy that is counted, as in the 2s bands of N, O and F, is left out, so its count can be short.", "Energies are from the valence-band top, and states are counted down to −12 eV, or −17 for Sb 5s. A shell may have gaps between its marks, so its centre is a mean and needn't be a level. Weight in a distant band can pull a mark far out, and the centre too.", "The U lowers the filled states of the shell that it acts on and raises the empty ones, so these figures depend on its size.", "The shares of the highest filled and the lowest empty state are means over any states that are degenerate with them. Those within 0.3 eV can differ, since a flatter band nearby can outweigh that state.", "The rest of the states lies in shells that aren't named, such as most elements' outer s, or in no orbital, as between the atoms. Most metals' empty p shells aren't projected on, so their neighbours' counts and shares take in part of that weight.", "The d shell of La is wide enough to take in part of the neighbours' states, so its weight in the filled states can be too high.", "The f shell of La is empty in the free atom, so its count is mixed in from other states, and its weight in the filled states depends much on the projection.", "These states are calculated without spin–orbit coupling, which would split Sb 5p.", "The remaining notes are on the crystal's structure and ground state.", "In our tests on oxides of divalent Mn or Ni, the gap in r²SCAN with a U was mostly too narrow, by up to 1.8 eV.", "r²SCAN+U can choose the wrong magnetic order, or give one to a crystal that really has none."], "caution": "The crystal's structure or ground state is in some doubt; see the notes after the results.", "values": {"filled_shells": {"La 5d": {"electrons_per_atom": 1.1, "centre_eV": -3.86, "lower_mark_eV": -5.8, "upper_mark_eV": -2.4}, "La 4f": {"electrons_per_atom": 0.2, "centre_eV": -2.84, "lower_mark_eV": -4.8, "upper_mark_eV": -1.8}, "Mn 3d": {"electrons_per_atom": 5.1, "centre_eV": -2.74, "lower_mark_eV": -4.7, "upper_mark_eV": -0.5}, "Sb 5s": {"electrons_per_atom": 0.7, "centre_eV": -9.34, "lower_mark_eV": -10.6, "upper_mark_eV": -6.4}, "Sb 5p": {"electrons_per_atom": 1.1, "centre_eV": -6.0, "lower_mark_eV": -8.0, "upper_mark_eV": -4.1}, "O 2p": {"electrons_per_atom": 5.0, "centre_eV": -3.6, "lower_mark_eV": -6.4, "upper_mark_eV": -2.1}}, "shares_within_0.3_eV_of_the_valence_band_top_percent": {"Mn 3d": 55, "O 2p": 38, "La 5d": 1, "Sb 5p": 1, "the rest": 5}, "shares_within_0.3_eV_of_the_conduction_band_bottom_percent": {"Sb 5s": 34, "O 2p": 29, "Mn 3d": 3, "La 5d": 2, "the rest": 32}, "shares_of_the_highest_filled_state_percent": {"Mn 3d": 52, "O 2p": 42, "La 5d": 2, "the rest": 4}, "shares_of_the_lowest_empty_state_percent": {"Sb 5s": 31, "O 2p": 26, "Mn 3d": 2, "La 5d": 2, "the rest": 39}}, "structure": {"cell": {"a": 7.566, "c": 17.813}, "sites": [["La", "9d", 0.5, 0, 0.5], ["Mn", "3a", 0, 0, 0], ["Mn", "3b", 0, 0, 0.5], ["Sb", "9e", 0.5, 0, 0], ["O", "6c", 0, 0, 0.1131], ["O", "18h", 0.1312, 0.8688, 0.6852], ["O", "18h", 0.1472, 0.8528, 0.4415]], "relaxed_in": "r²SCAN+U (U = 1.7 eV on Mn)", "starting_structure": "a calculated one from the Materials Project"}, "ground_state": {"method": "r²SCAN+U", "program": "our DFT code", "energy_above_hull_meV_per_atom": 0, "magnetic_order": "ferrimagnetic", "kind_of_order_is_decided_in_this_method": false}, "notes_on_the_results": {"notes": ["The remaining notes are on the crystal's structure and ground state.", "The magnetic order is undecided, since the lowest states are too close to rank with confidence."]}, "run_times": {"this_property": ["Our DFT code, r²SCAN+U single point with density of states (22 atoms, 4×4×4 k-mesh, 9×9×9 k-mesh for the density of states, spin-polarised): 39 s on 16 vCPUs (AMD EPYC)."]}}